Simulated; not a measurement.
{"formula": "La2MnAuC", "space_group": "P4/mmm", "property": "relaxed structure and formation energy", "method": {"name": "r²SCAN", "program": "dft", "known_error": "On magnetic metals in our tests, it missed measured formation enthalpies by 0.08 eV per atom and volumes by 2% on average. Its competing phases and elements may have used any of our builds. Put on one zero, their energies agreed within 0.13 meV per atom in nine of ten, but about one magnetic run in fifty ended in another state."}, "notes": ["A learned potential took the relaxation's first steps, and DFT finished it. No distortion of lower symmetry was looked for, except any that an order of spins or orbitals brings, so the crystal may be unstable against one.", "The values with spin–orbit coupling rest on a further run, with no atom moved and the spins started along c. All the others leave it out.", "The hull is built from a list of measured and predicted phases of these elements, in the same method. Most of those were relaxed by a learned potential and then loosely by DFT, which in a few left the potential's cell as it was.", "In our tests the cohesive energies of 22 transition metals missed by 0.4 eV per atom on average, and a compound carries its elements' errors in proportion.", "The states at the Fermi level are averaged over about 0.1 eV.", "Our list of phases has no other structure of this formula, so none was compared.", "r²SCAN can give a metal moments that are too large, or that the real one lacks, and can choose the wrong order."], "values": {"formation_energy_eV_per_atom": -0.465, "energy_above_hull_meV_per_atom": 38, "cohesive_energy_eV_per_atom": 4.89, "band_gap_eV": 0.0, "states_at_fermi_level_per_eV_per_atom": 0.63, "unenhanced_sommerfeld_coefficient_mJ_per_K2_per_mol_of_atoms": 1.5, "density_g_per_cm3": 8.05, "volume_Å3_per_atom": 22.36, "magnetic_order": "antiferromagnetic", "kind_of_order_is_decided_in_this_method": true, "net_moment_μB_per_formula_unit": 0.0, "formation_energy_with_spin_orbit_eV_per_atom": -0.472, "band_gap_with_spin_orbit_eV": 0.0, "states_at_fermi_level_with_spin_orbit_per_eV_per_atom": 0.58, "dimensions_of_bonding": 3, "is_polar": false, "nearest_neighbours_Å": {"Mn–C": 1.97, "La–C": 2.66, "La–Au": 3.31}, "neighbours": {"La": "2 C at 2.66 Å (180° apart), 4 Mn at 3.31 Å, 4 Au at 3.31 Å and 6 La (4 at 3.76 and 2 at 3.95 Å)", "Mn": "2 C at 1.97 Å (180° apart) and 8 La at 3.31 Å", "Au": "8 La at 3.31 Å", "C": "2 Mn at 1.97 Å (180° apart) and 4 La at 2.66 Å [CMn₂La₄ octahedron]"}, "shortest_distances_of_other_pairs_Å": {"Mn–Au": 3.76, "Mn–Mn": 3.95, "Au–Au": 3.95}, "lowest_mixture_of_other_formulas": [{"formula": "La11Mn3C18", "space_group": "R-3", "share_of_atoms": 0.356, "formation_energy_eV_per_atom": -0.378, "structure_is_from": "the Materials Project"}, {"formula": "LaAu", "space_group": "Cmcm", "share_of_atoms": 0.311, "formation_energy_eV_per_atom": -0.9, "structure_is_from": "the Materials Project"}, {"formula": "LaMn5", "space_group": "Amm2", "share_of_atoms": 0.2, "formation_energy_eV_per_atom": -0.022, "structure_is_by_analogy": true}, {"formula": "La2Au", "space_group": "Pnma", "share_of_atoms": 0.133, "formation_energy_eV_per_atom": -0.632, "structure_is_from": "the Materials Project"}], "energy_above_that_mixture_meV_per_atom": 38}, "structure": {"cell": {"a": 5.321, "c": 3.949}, "sites": [["La", "2e", 0, 0.5, 0.5], ["Mn", "1a", 0, 0, 0], ["Au", "1c", 0.5, 0.5, 0], ["C", "1b", 0, 0, 0.5]], "relaxed_in": "r²SCAN", "before_relaxation": {"source": "a calculated one from the Alexandria database", "space_group": "P4/mmm", "cell": {"a": 5.377, "c": 3.812}, "sites": [["La", "2e", 0, 0.5, 0.5], ["Mn", "1a", 0, 0, 0], ["Au", "1c", 0.5, 0.5, 0], ["C", "1b", 0, 0, 0.5]]}}, "notes_on_the_results": {"notes": ["The formation energy is relative to double hcp La, antiferromagnetic δ-Mn (lower in r²SCAN than its usual form), fcc Au and graphite."]}, "run_times": {"relaxation_and_ground_state": ["The learned potential PET-OMat, first guess at the structure, which DFT may not use (5 atoms): 5 s on 4 vCPUs (AMD EPYC).", "r²SCAN single point, 10 runs (spin-polarised): from 6 s (5 atoms, 72 k-points) to 31 s (10 atoms, 192 k-points, light settings) on 4 vCPUs (Intel Xeon), summing to 2.7 min.", "r²SCAN single point, 2 runs (spin-polarised): 10 s (10 atoms, 392 k-points) and 19 s (20 atoms, 96 k-points, light settings) on 16 vCPUs (Intel Xeon).", "r²SCAN relaxation (5 atoms, 350 k-points, spin-polarised, 5 steps): 21 s on 4 vCPUs (Intel Xeon).", "r²SCAN relaxation (10 atoms, 245 k-points, spin-polarised, 5 steps): 9 s on 16 vCPUs (Intel Xeon).", "r²SCAN single point with band energies (10 atoms, 392 k-points, bands at 123 k-points, spin-polarised): 17 s on 16 vCPUs (Intel Xeon).", "r²SCAN single point with density of states (10 atoms, 108 k-points, 864-point k-mesh for the density of states, spin-polarised): 15 s on 16 vCPUs (Intel Xeon).", "r²SCAN+SOC single point with density of states (10 atoms, 108 k-points, 864-point k-mesh for the density of states): 39 s on 16 vCPUs (Intel Xeon).", "Together these used 42 vCPU-minutes."]}}